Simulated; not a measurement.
{"formula": "Sc5Si2Se2", "space_group": "Cmce", "property": "plasma frequency and Fermi velocity", "method": {"name": "r²SCAN", "program": "The DFT code and BoltzTraP2 26.3.1", "known_error": "In our tests on 28 metals, its plasma frequencies missed the measured ones by 13% in the median and were mostly too high, most of all in the magnets Fe and FeSn, at 1.7 and 2.6 times the measured."}, "notes": ["BoltzTraP2 interpolated the bands from 714 irreducible k-points. The sums over the Fermi surface are at 300 K, without spin–orbit coupling. The plasma frequency is Drude's, unscreened. All electrons are taken to have one mean free path λ, which isn't calculated. Correlations that make electrons heavier are left out.", "These are the figures of the magnetic order that is given, and can change much with that order."], "caution": "The crystal's structure or ground state is in some doubt; see the notes after the results.", "structure": {"cell": {"a": 13.69, "b": 7.127, "c": 7.119}, "sites": [["Sc", "4a", 0, 0, 0], ["Sc", "16g", 0.1313, 0.1669, 0.3329], ["Si", "8f", 0, 0.127, 0.6258], ["Se", "8d", 0.2037, 0, 0]], "relaxed_in": "r²SCAN", "starting_structure": "a calculated one from the Alexandria database"}, "values": {"plasma_frequency_eV": 2.01, "rms_fermi_velocity_1e5_m_per_s": 2.27, "resistivity_times_mean_free_path_1e-16_ohm_m2": 30.1, "lowest_plasma_frequency_eV": 1.87, "highest_plasma_frequency_eV": 2.14, "resistivity_times_mean_free_path_along_best_axis_1e-16_ohm_m2": 27.1, "resistivity_times_mean_free_path_along_worst_axis_1e-16_ohm_m2": 34.4, "spin_polarisation_of_current_percent": 13}, "ground_state": {"method": "r²SCAN", "program": "dft", "energy_above_hull_meV_per_atom": 34, "magnetic_order": "ferromagnetic"}, "notes_on_the_results": {"notes": ["The plasma frequency is 2.14 eV along b, 2.01 along c and 1.87 along a, with a root mean square of 2.01.", "The resistivity times λ is 27.1 × 10⁻¹⁶ Ω m² along b, 29.9 along c and 34.4 along a, with a harmonic mean of 30.1.", "The mean plasma frequency is 1.51 eV for the majority spin and 1.33 eV for the minority spin, which add in squares. In these sums the two spins have 0.25 and 0.33 states per eV and atom, with root-mean-square velocities of 2.61 and 1.98 × 10⁵ m/s. With one relaxation time, the current's spin polarisation is 13%, in favour of the majority spin.", "The remaining notes are on the crystal's structure and ground state.", "DFT often gives a metal weak moments that the real one lacks, so this one's may not be real."]}, "run_times": {"this_property": ["r²SCAN single point with band energies, 8 runs (18 atoms, 256 k-points, spin-polarised): from 37 s (bands at 52 k-points) to 99 s (bands at 320 k-points) on 16 vCPUs (AMD EPYC), summing to 9.9 min.", "BoltzTraP2, band interpolation and Boltzmann transport, 4 runs (18 atoms): from 3 s (20 bands, 52 irreducible k-points) to 6 s (21 bands, 714 irreducible k-points) on 4 vCPUs (AMD EPYC), summing to 17 s.", "Together these used 2.7 vCPU-hours."]}}